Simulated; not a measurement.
{"formula": "Sr2PtNpO6", "space_group": "C2/m", "property": "band gap", "method": {"name": "HSE06, without phonons or spin–orbit coupling", "program": "dft", "known_error": "We have no test on such magnets, and in our tests on four magnetic dioxides of actinides HSE06 missed the measured gap by 0.3 eV on average."}, "notes": ["Whether the gap is direct is judged in the zone of the magnetic cell, which is twice as large as the crystal's primitive cell and folds its bands.", "Spin–orbit coupling, which is left out, splits a partly filled f shell, and may change this gap markedly.", "The remaining notes are on the crystal's structure and ground state.", "A partly filled 5f shell has several states in r²SCAN, and a calculation can end in one that is up to 0.1 eV per atom above the lowest, with another gap and another ranking of the magnetic orders.", "The ground state's moments on neptunium are the spins alone, without the orbital moments that spin–orbit coupling brings. The real moments on neptunium, and their order, may be quite different, or they may vanish.", "r²SCAN puts the filled 5f levels of neptunium too high and the empty ones too low, so the real gap may be much wider than r²SCAN's, as it was by 1.5 to 2 eV in our tests of three dioxides.", "r²SCAN can choose the wrong magnetic order, or give one to a crystal that really has none."], "caution": "The crystal's structure or ground state is in some doubt; see the notes after the results.", "values": {"band_gap_eV": 2.19, "gap_type": "indirect", "least_direct_gap_eV": 2.29, "band_gap_with_spin_orbit_eV": null}, "structure": {"cell": {"a": 11.11, "b": 5.644, "c": 5.14, "beta": 111.26}, "sites": [["Sr", "4i", 0.232, 0, 0.7083], ["Pt", "2a", 0, 0, 0], ["Np", "2d", 0, 0.5, 0.5], ["O", "4i", 0.3259, 0, 0.2191], ["O", "8j", 0.0789, 0.2408, 0.302]], "relaxed_in": "r²SCAN", "starting_structure": "a calculated one from the Alexandria database"}, "ground_state": {"method": "r²SCAN", "program": "dft", "energy_above_hull_meV_per_atom": 47, "band_gap_eV": 0.96, "band_gap_with_spin_orbit_eV": 0.95, "magnetic_order": "antiferromagnetic", "kind_of_order_is_decided_in_this_method": false}, "notes_on_the_results": {"notes": ["HSE06 with spin–orbit coupling isn't set up here for magnets. The change that the coupling makes in r²SCAN would leave a gap of 2.18 eV, but what it does to this partly filled shell there needn't hold in HSE06.", "The remaining notes are on the crystal's structure and ground state.", "The magnetic order is undecided, since the lowest states are too close to rank with confidence.", "The gap depends on the order: in r²SCAN and on the same k-points, another state, with a net moment of 1.0 μB per formula unit, has a gap that is 0.08 eV narrower."]}, "run_times": {"this_property": ["HSE06 single point with band energies, 2 runs (20 atoms, 24 k-points, bands at 8 k-points, spin-polarised): 3.6 to 4.3 min each on 16 vCPUs (AMD EPYC).", "PBEsol+U single point, 2 runs (20 atoms, 12 k-points, spin-polarised): 19 to 22 s each on 4 vCPUs (Intel Xeon).", "PBEsol+U search for the lowest filling of the orbitals (20 atoms, 12 k-points, spin-polarised, light settings): 86 s on 4 vCPUs (Intel Xeon).", "Together these used 2.3 vCPU-hours."]}}